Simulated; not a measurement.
{"formula": "SrCaP2", "space_group": "P-62m", "property": "point defect", "of": {"defect": "P vacancy", "site": ["P", "4h", "1/3", "2/3", 0.3093]}, "method": {"name": "HSE06 supercell at one k-point, with the atoms held where r²SCAN+rVV10 left them after a search in PBEsol, and corrected for its size", "program": "VASP 6.6.1, with our DFT code for the band gap and the permittivities, and pydefect 0.10.1 for the correction"}, "caution": "Some of these results are doubtful; see the notes after them.", "structure": {"cell": {"a": 7.794, "c": 5.924}, "sites": [["Sr", "3f", 0.3618, 0, 0], ["Ca", "3g", 0.6927, 0, 0.5], ["P", "2e", 0, 0, 0.194], ["P", "4h", "1/3", "2/3", 0.3093]], "relaxed_in": "r²SCAN+rVV10", "starting_structure": "a calculated one, made by putting other elements into a structure from the Materials Project or the Crystallography Open Database and relaxing it with the learned potential PET-OMat"}, "values": {"host_band_gap_eV": 1.14, "stable_charges": null, "transition_levels": [{"charges": "+1/-1", "above_valence_band_eV": null, "below_conduction_band_eV": null}]}, "ground_state": {"method": "r²SCAN+rVV10", "program": "our DFT code", "energy_above_hull_meV_per_atom": 0, "magnetic_order": "none"}, "notes_on_the_results": {"notes": ["Charges from +3 to −1 were calculated, in a supercell of 48 atoms whose images lie 9.8 Å apart. There, at one mean-value k-point, away from Γ, VASP relaxed nine defect structures with PBEsol, and then, with r²SCAN+rVV10, the best at each charge that the defect held. A relaxation stops, often at its first step in the second functional, once it is predicted to gain under 4 meV more in the first or 8 meV in the second, and that gain is counted. One that runs out of steps may have up to 50 meV left. The size correction (after Kumagai and Oba) uses a static permittivity of 9.7 to 14.4 by axis. Of two sites it is on the one that is lowest at a charge of +1, by 0.13 eV in PBEsol. Its other charges were started only there, and on another site its levels may differ.", "VASP then ran HSE06 on two of the defect's structures and on the perfect cell, with the atoms held. Those are the states that were stable in r²SCAN or might become so, and the hybrid hasn't tested any other charge. The valence-band top is the perfect cell's highest level, moved by r²SCAN's step from its k-point to the true top, and the gap of 1.1 eV is HSE06's by our DFT code.", "The study in r²SCAN has these doubts. At a charge of −1, but for the move of the conduction-band bottom to HSE06's, electrons are bound hardly more deeply than in the perfect crystal, if at all, and may lie on the host. So that charge isn't counted. A separate search, for the crystal's doping limits, found this defect lower, with a formation energy at the valence-band top of 3.57 eV at a charge of −3, though perhaps on another site. So a stable charge or a level may be missing or wrong here. Whether a charge more negative than 0 is stable isn't known, since that turns on an energy that this method can't give. The hybrid ran only on its structures, so a level beside a charge of −1 isn't settled here either.", "As the Fermi level rises through the gap, the defect's charge seems to go from +1 to −1. (+1/−1) isn't settled: at a charge of 0, the search for a trapped electron found only one that has at most a quarter of its orbital on any one atom, and whose depth this method can't give. Such a carrier can still be a small polaron that one atom shares with its neighbours. By r²SCAN or r²SCAN+rVV10, with the self-interaction taken out, most that we examined had over two thirds of their orbital on seven atoms. Whatever that state's energy, the charges +1 and −1 cross 0.86 eV above the valence-band top and 0.27 eV below the conduction-band bottom, so the donor level is at least that deep. The charge of −1 may not be stable at all, since the state at a charge of 0 may lie lower.", "Counting from the valence-band top, the study from r²SCAN+rVV10's energies, in the same gap, has (+1/−1) unsettled at 0.77 eV. Not all of that study's levels are settled.", "At a charge of +1, its nearest P (at first 2.26 Å away) moves about 0.35 Å inwards. At a charge of −1, its nearest P (at first 2.26 Å away) moves about 0.25 Å inwards.", "The remaining notes are on the crystal's structure and ground state.", "At its size, the gap in r²SCAN+rVV10 is typically 20 to 40% too narrow, by our tests, and can be under half the real one."], "on_the_method": {"known_error": "This sort of defect wasn't checked systematically, but donors' levels deeper than 0.1 eV were 0.3 eV from measured ones on average, and anion vacancies' 0.5 eV."}}, "run_times": {"this_property": ["Our DFT code, r²SCAN single point, 2 runs (12 atoms): 8 s (36 k-points) and 18 s (175 k-points) on 4 vCPUs (AMD EPYC).", "Our DFT code, r²SCAN single point with band energies (12 atoms, 96 k-points, bands at 65 k-points): 12 s on 16 vCPUs (AMD EPYC).", "Our DFT code, r²SCAN single point with band energies, 2 runs (12 atoms, 96 k-points): 12 s (bands at 6 k-points) and 19 s (bands at 22 k-points) on 4 vCPUs (AMD EPYC).", "Our DFT code, HSE06 single point with band energies (12 atoms, 80 k-points, bands at 6 k-points): 1.9 min on 16 vCPUs (Intel Xeon).", "Our DFT code, r²SCAN single point with band energies (12 atoms, 80 k-points, bands at 4 k-points): 12 s on 4 vCPUs (Intel Xeon).", "Our DFT code, r²SCAN DFPT Γ-point phonons, permittivity and Born charges with their ground state (12 atoms, 96 k-points, further k-points of its own for the field's response): 1.7 min on 16 vCPUs (Intel Xeon).", "pydefect, finite-size charge corrections, 24 runs: 2 to 5 s each on 4 vCPUs, summing to 54 s.", "Its runs, timed or not, include those on the perfect crystal, and the semilocal search for the defect's structures."]}}